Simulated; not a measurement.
{"formula": "LaYS3", "space_group": "P2_1/m", "property": "band gap", "method": {"name": "HSE06, without phonons or spin–orbit coupling, but for the values that name the coupling", "program": "dft", "known_error": "In our tests on 150 semiconductors to which it gave 1 to 4 eV, HSE06 missed the measured gap by 0.3 eV on average, and was up to about 1 eV too narrow in ionic ones."}, "structure": {"cell": {"a": 11.136, "b": 4.028, "c": 21.773, "beta": 101.27}, "sites": [["La", "2e", 0.0912, 0.25, 0.364], ["La", "2e", 0.1998, 0.25, 0.0369], ["La", "2e", 0.309, 0.25, 0.2332], ["La", "2e", 0.698, 0.25, 0.2668], ["Y", "2e", 0.03, 0.25, 0.8502], ["Y", "2e", 0.1799, 0.25, 0.5462], ["Y", "2e", 0.4469, 0.25, 0.9165], ["Y", "2e", 0.523, 0.25, 0.5876], ["S", "2e", 0.0372, 0.25, 0.2297], ["S", "2e", 0.1249, 0.25, 0.663], ["S", "2e", 0.255, 0.25, 0.8233], ["S", "2e", 0.3636, 0.25, 0.4644], ["S", "2e", 0.453, 0.25, 0.134], ["S", "2e", 0.4935, 0.25, 0.7202], ["S", "2e", 0.6438, 0.25, 0.0137], ["S", "2e", 0.6575, 0.25, 0.4016], ["S", "2e", 0.7484, 0.25, 0.6732], ["S", "2e", 0.795, 0.25, 0.8649], ["S", "2e", 0.914, 0.25, 0.5363], ["S", "2e", 0.9423, 0.25, 0.0565]], "relaxed_in": "r²SCAN", "starting_structure": "a calculated one from the Materials Project"}, "values": {"band_gap_eV": 1.54, "gap_type": "direct", "valence_top_at": "Γ", "conduction_bottom_at": "Γ", "least_direct_gap_eV": 1.54, "band_gap_with_spin_orbit_eV": 1.53}, "measured": ["The measured band gap is 2 eV, at an unstated temperature, taken here to be of the form with space group P2_1/m (quoted by Adjogri and Meyer, Materials, 2021).", "A measured gap includes the effects of vibrations and of spin–orbit coupling, which usually narrow it, and an optical one is lower again by the exciton's binding. Where the gap is indirect, a value that isn't said to be direct or indirect may be the lowest direct gap.", "Measured: band gap 2.0 eV (at an unstated temperature)."], "ground_state": {"method": "r²SCAN", "program": "dft", "energy_above_hull_meV_per_atom": 0, "band_gap_eV": 1.11, "magnetic_order": "none"}, "notes_on_the_results": {"notes": ["The gap with spin–orbit coupling is HSE06's, less the 0.01 eV that the coupling takes from the gap in r²SCAN on this structure."]}, "run_times": {"this_property": ["HSE06 single point with band energies (40 atoms, 6 k-points, bands at 3 k-points): 45 s on 32 vCPUs (AMD EPYC).", "r²SCAN+SOC single point with band energies (40 atoms, 10 k-points, with a search for the band edges over many further k-points): 75 s on 16 vCPUs (AMD EPYC).", "Together these used 44 vCPU-minutes.", "Of these, the runs added for a study of the band edges with spin–orbit coupling (methods run: r²SCAN+SOC) used 20 vCPU-minutes.", "A calculation may also rest on runs that weren't added for it."]}}